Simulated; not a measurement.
{"formula": "NbN", "space_group": "P-6m2", "property": "electric field gradients and quadrupole couplings", "method": {"name": "r²SCAN", "program": "dft", "known_error": "In our tests on 74 crystals, 83 quadrupole couplings of various elements lay typically 10% from the measured ones, and within 25% four times in five, though small ones can be far off."}, "notes": ["The gradients are for atoms at rest. Vzz is the tensor's principal value of largest size. A coupling is the size of eQVzz/h, for the isotope's tabulated quadrupole moment Q (Stone, IAEA, INDC(NDS)-0833, 2021).", "The remaining notes are on the crystal's structure and ground state.", "A real form can lie above another if it is made at high pressure or temperature. DFT can also misrank two forms, as r²SCAN puts rutile above anatase, and hcp Co above bcc."], "caution": "Some of these results are doubtful; see the notes after them.", "structure": {"cell": {"a": 2.953, "c": 2.877}, "sites": [["Nb", "1a", 0, 0, 0], ["N", "1d", "1/3", "2/3", 0.5]], "relaxed_in": "r²SCAN", "starting_structure": "a calculated one from the Materials Project"}, "values": {"sites": {"Nb": {"Vzz_1e21_V_per_m2": 0.33, "asymmetry": 0.0, "Vzz_axis": "along c", "isotope": "93Nb", "quadrupole_coupling_size_MHz": 2.54, "highest_NQR_line_MHz": 0.423}, "N": {"Vzz_1e21_V_per_m2": -0.22, "asymmetry": 0.0, "isotope": "14N", "quadrupole_coupling_size_MHz": 0.108, "highest_NQR_line_MHz": 0.081}}}, "ground_state": {"method": "r²SCAN", "program": "dft", "energy_above_hull_meV_per_atom": 6, "magnetic_order": "none"}, "notes_on_the_results": {"notes": ["By Löwdin's projections, Nb's d orbitals hold 3.89 electrons, and dxy + dx²−y² − (dxz + dyz)/2 − dz² is +0.16, with z along the axis of Vzz. These counts move charge from anions to cations, so they compare only between sites with like neighbours, and to about 0.03 electron. A positive imbalance makes Vzz more positive, but uneven p orbitals, which aren't counted, often outweigh it.", "At N, a coarser mesh of k-points may change the gradient by up to a quarter, or by 0.04 × 10²¹ V/m² where it is small.", "The remaining notes are on the crystal's structure and ground state.", "The crystal lies 6 meV per atom above another structure of this formula, one built by analogy with a form of TaN, in space group P-62m."]}, "run_times": {"this_property": ["r²SCAN single point with electric field gradients, 2 runs (2 atoms): 12 s (28×28×28 k-mesh) and 25 s (56,316 k-points) on 4 vCPUs (AMD EPYC).", "r²SCAN single point (2 atoms, 11,132 k-points): 9 s on 4 vCPUs (AMD EPYC).", "Together these used 3.1 vCPU-minutes."]}}